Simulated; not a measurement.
{"formula": "RbKPtC2", "space_group": "P3m1", "property": "orbital make-up of the electronic states", "method": {"name": "r²SCAN, with Löwdin's projections of the states", "program": "our DFT code", "known_error": "In our tests on 61 crystals, our DFT code and VASP agreed within 0.05 eV on a centre and 1 point on a share nine times in ten, but another choice of orbitals often changes a share by 10 to 60% of itself, and typically moves a centre by 0.1 eV, or by 0.3 for an early metal's d and 0.7 for a metal's p."}, "notes": ["Our DFT code projects the states on free atoms' orbitals, made orthogonal by Löwdin's method, and our own script averages over energy, so counts and shares are approximate.", "A shell's centre is the mean energy of the middle 80% of its filled states, over all its element's atoms, and its marks are the means around their 10% and 90% points. Its count includes its share of the bonds, so a formally empty shell has one too.", "Energies are from the valence-band top, and states are counted down to −12 eV, or −17 for Rb 4p, K 3p and C 2p. A shell may have gaps between its marks, so its centre is a mean and needn't be a level. Weight in a distant band can pull a mark far out, and the centre too.", "The shares of the highest filled and the lowest empty state are means over any states that are degenerate with them. Those within 0.3 eV can differ, since a flatter band nearby can outweigh that state.", "These states are calculated without spin–orbit coupling, which would split Pt 5d and Rb 4p.", "The remaining notes are on the crystal's structure and ground state.", "In an intermetallic compound, boride, carbide or silicide of a transition metal, the gap in r²SCAN can be too wide as well as too narrow.", "With spin–orbit coupling a gap in r²SCAN is usually too narrow, so it needn't be nearer the real one than the gap without."], "caution": "Some of these results are doubtful; see the notes after them.", "values": {"filled_shells": {"Rb 4p": {"electrons_per_atom": 6.0, "centre_eV": -11.56, "lower_mark_eV": -11.7, "upper_mark_eV": -11.5}, "K 3p": {"electrons_per_atom": 6.0, "centre_eV": -14.59, "lower_mark_eV": -14.8, "upper_mark_eV": -14.3}, "Pt 5d": {"electrons_per_atom": 9.1, "centre_eV": -1.99, "lower_mark_eV": -4.8, "upper_mark_eV": -0.9}, "C 2p": {"electrons_per_atom": 3.3, "centre_eV": -3.86, "lower_mark_eV": -9.7, "upper_mark_eV": -1.0}}, "shares_within_0.3_eV_of_the_valence_band_top_percent": {"Pt 5d": 58, "C 2p": 39, "the rest": 3}, "shares_within_0.3_eV_of_the_conduction_band_bottom_percent": {"C 2p": 36, "Pt 5d": 3, "the rest": 61}, "shares_of_the_highest_filled_state_percent": {"Pt 5d": 60, "C 2p": 39, "the rest": 1}, "shares_of_the_lowest_empty_state_percent": {"C 2p": 36, "the rest": 64}}, "structure": {"cell": {"a": 5.277, "c": 5.204}, "sites": [["Rb", "1a", 0, 0, 0], ["K", "1b", "1/3", "2/3", 0.4418], ["Pt", "1c", "2/3", "1/3", 0.7029], ["C", "1c", "2/3", "1/3", 0.0816], ["C", "1c", "2/3", "1/3", 0.325]], "relaxed_in": "r²SCAN", "starting_structure": "a calculated one from the Open Quantum Materials Database"}, "ground_state": {"method": "r²SCAN", "program": "our DFT code", "energy_above_hull_meV_per_atom": 6, "magnetic_order": "none"}, "notes_on_the_results": {"notes": ["The highest energy at which Rb 4p holds most of the states is −11.43 eV, and the next band begins 2.65 eV above that. The highest energy at which K 3p holds most of the states is −14.53 eV, and the next band begins 0.05 eV above that.", "The rest of the states lies in shells that aren't named, such as most elements' outer s, or in no orbital, as between the atoms. At the conduction-band bottom it is so large that the named shells are a poor description. Most metals' empty p shells aren't projected on, so their neighbours' counts and shares take in part of that weight."]}, "run_times": {"this_property": ["Our DFT code, r²SCAN single point with density of states (5 atoms, 180 k-points, 1,584-point k-mesh for the density of states): 65 s on 4 vCPUs (Intel Xeon)."]}}